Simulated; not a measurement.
{"step": "CHCN* → CH* + CN*", "face": "TiN(100)", "about": "Part of a network of reactions for the thermal atomic layer deposition of TiN on itself. The slab was cut from the crystal at rev-vdW-DF2's lattice (a = 4.230 Å), and is 6.4 Å thick, with its lowest 50% of atoms held and N and Ti outermost. In rev-vdW-DF2 it had the lowest surface energy of 6 endings with the film's own formula, of 6 low-index faces that aren't polar, each in its smallest cell. In rev-vdW-DF2's tests of this slab with Cl, CO and an adatom, a finer k-mesh than the energies' moved an energy of adsorption by up to 0.03 eV (1.4%), a wider cell (where the site was the same) by 0.010 eV (0.5%), and more held layers by 0.12 eV (6.2%), where the percentages are of those energies' mean size. Its low work function can bring the program's warning of density in the vacuum, but 7.5 Å more vacuum moved the energies of NH₃, NH₂ and Br by under 0.001 eV (0.1% of their binding). Vibrations are taken on a rigid slab, so by the reduced mass the stretch of a bond to one of its N, other than H's, can be a quarter or more too low.", "method": "Plane-wave PAW DFT in our DFT code. rev-vdW-DF2 made the structures and vibrations, from starts that learned potentials proposed, and r²SCAN+rVV10, optB88-vdW and RPBE are single points on those structures. optB88-vdW is close kin to rev-vdW-DF2, so their agreement shows little, and RPBE has no dispersion, so it binds large fragments too weakly. A star marks what is adsorbed. Each fragment is alone in its cell on a clean face, where a film that grows is crowded and rough. Energies are electronic, with no zero-point energy unless they say so. The slab is Ti48N48, with its lowest 48 atoms held, in a cell of 1.07 nm² by 22.5 Å, with a dipole correction. Its k-mesh is 2×2 shifted for structures and 3×3 for energies, which are extrapolated from a Gaussian smearing of 0.2 eV. Each energy had a search for lower electronic states. rev-vdW-DF2's also tested for a magnet, and the other methods have spin only where it found one. Wavenumbers are with the slab held still, so by the reduced mass the stretch of a bond to one of its atoms is too low, by up to about half where that atom is much the lighter. Reactants and products are each at their lowest found, and apart, from runs that aren't among those timed here. Atoms count as bonded within 1.22 times the sum of their covalent radii plus 0.1 Å, and hollows of different stacking aren't told apart.", "search": "The learned potential PET-MAD began 18 scans and 40 guesses with the bonds half made, and refined the lowest, which it also tried at 24 other places. Another learned potential climbed from 32 copies of the lowest tops. DFT tried 2 of the lowest paths, and a lower one may exist. Moves between sites and conformers are taken to be faster than the step. One calculator jumped between all these structures, which is the likely cause of any warning on its trajectory's energy.", "known_errors": ["Against 15 barriers of small molecules on Ru, Rh, Ir and NiAl, derived from measurements (three are those of functionals that match molecular beams, one of them RPBE), the mean absolute error was 0.41 eV (46% of the mean size) in rev-vdW-DF2, 0.50 (55%) in r²SCAN+rVV10, 0.35 (39%) in optB88-vdW and 0.16 (18%) in RPBE. On average rev-vdW-DF2 put the 7 from the gas 0.56 eV (77%) too low, the 5 splittings on the surface 0.29 eV (31%) too low and the 3 recombinations 0.28 eV (22%) too high. In rev-vdW-DF2, 29 differences between them of over 0.2 eV (0.87 on average) were 58% off, and 86% had the right sign. So rev-vdW-DF2 missed our pass mark (0.2 eV and 25%, with differences under 50% off and 85% right in sign). RPBE met it. Trends between faces are barely tested. No measured case had a halogen, a precursor or a large ligand, or was on Mo or a silicide.", "A random 162 steps were searched again on PET-MAD alone, about three times as hard and from another seed. In rev-vdW-DF2 its top was over 0.1 eV lower (about 14% of a typical barrier) in 24, and that much higher in 11. Only 10 of the lower ones were converged saddles that lead to the products, and those were at most 0.5 eV lower.", "As a test of the program alone, VASP made r²SCAN+rVV10 single points on the same structures for 1099 steps of smaller fragments without spin. Its barriers differed from our DFT code's by a mean 0.004 eV (0.6% of their mean size), and by at most 0.03."], "outcome": "The top is a saddle that was converged on DFT's forces, with a negative curvature along its mode. DFT relaxations from its two sides gave the structures before and after it. Those could stop at 0.05 eV/Å, so either may be a shelf and no true minimum.", "top_above_the_reactants_eV": {"rev-vdW-DF2": 2.09, "r²SCAN+rVV10": 2.39, "optB88-vdW": 2.19, "RPBE": 2.12, "range": "0.30 eV, 14% of their mean size (0.30 eV without RPBE)"}, "reaction_energy_eV": {"rev-vdW-DF2": 1.14, "r²SCAN+rVV10": 1.21, "optB88-vdW": 1.18, "RPBE": 1.3, "range": "0.16 eV, 13% of their mean size (0.07 eV without RPBE)", "signs": "agree"}, "rates": {"about": "By transition-state theory, at kT/h over the highest in free energy of the top and the two sides, with no tunnelling, diffusion or count of equivalent paths. Where two fragments meet, a constant is per site, and is to be multiplied by both coverages. The adsorbate's atoms vibrate harmonically on a rigid slab, with imaginary modes and those under 50 cm⁻¹ raised to that, which understates the entropy of what is loosely bound.", "°C": [200, 300, 400], "forward": {"rev-vdW-DF2_zero_point_change_to_the_top_eV": -0.04, "rev-vdW-DF2_prefactor_over_the_top_at_300_°C_per_s": "1.7e+13", "log10_rate_constant_per_s": {"rev-vdW-DF2": [-8.7, -4.9, -2.1], "r²SCAN+rVV10": [-11.9, -7.5, -4.3], "optB88-vdW": [-9.8, -5.7, -2.9], "RPBE": [-9.0, -5.1, -2.3], "range": [3.2, 2.6, 2.2], "range_without_RPBE": [3.2, 2.6, 2.2]}}, "backward": {"rev-vdW-DF2_zero_point_change_to_the_top_eV": 0.01, "rev-vdW-DF2_prefactor_over_the_top_at_300_°C_per_s": "1.1e+13", "log10_rate_constant_per_s": {"rev-vdW-DF2": [2.8, 4.6, 5.8], "r²SCAN+rVV10": [0.3, 2.5, 4.1], "optB88-vdW": [2.1, 4.0, 5.4], "RPBE": [4.2, 5.7, 6.8], "range": [3.9, 3.2, 2.7], "range_without_RPBE": [2.5, 2.1, 1.7]}}}, "in_rev-vdW-DF2": {"apart": {"CHCN*": "C to 1 Ti (×2); N to 1 Ti", "CH*": "C to 1 N and 2 Ti", "CN*": "C to 2 Ti; N to 1 Ti"}, "along_the_path": {"before": {"eV_against_the_top_on_the_structures_mesh": -1.12, "parting_C1–C3_Å": 1.42, "bonded": "C to 1 N and 1 Ti; C to 1 Ti; N to 1 Ti"}, "top": {"eV_against_the_top_on_the_structures_mesh": 0.0, "parting_C1–C3_Å": 1.9, "bonded": "C to 1 N and 2 Ti; C to 1 Ti"}, "after": {"eV_against_the_top_on_the_structures_mesh": -0.75, "parting_C1–C3_Å": 3.15, "bonded": "C to 1 N and 2 Ti; C to 1 Ti"}}, "at_the_top": {"bonds_to_the_slab_Å": {"C1–N(s)": [1.4], "C1–Ti(s)": [2.14, 2.5], "C3–Ti(s)": [2.22]}, "own_bonds_Å": {"C1–H2": 1.1, "C1–C3": 1.9, "C3–N4": 1.18}, "bader_charge_e": -0.47, "bader_charges_e": {"C1": 0.06, "H2": 0.05, "C3": 0.59, "N4": -1.17}, "work_function_eV": {"clean": 3.17, "with_it": 4.37}, "d_band_centre_of_the_bonded_atoms_when_clean_eV": 0.79, "largest_move_of_a_slab_atom_Å": 0.14, "wavenumbers_cm-1": "372i 62 126 280 303 315 419 761 877 1111 2026 2944", "structure_Å": "C1 0.00 0.00 1.30; H2 0.60 -0.36 2.16; C3 -1.61 -0.59 2.12; N4 -1.95 -0.54 3.24; Ti(s) -0.17 1.64 -0.05; Ti(s) -1.87 -0.95 -0.06; N(s) 0.29 -0.57 0.06"}}, "run_times": ["a search for a fragment's poses with the learned potential PET-MAD (100 atoms): 505 s on 16 vCPUs (Intel Xeon).", "a search for a step's saddles with the learned potential PET-MAD (100 atoms): 1,261 s on 16 vCPUs (Intel Xeon).", "rev-vdW-DF2 search for a saddle and its ends in our DFT code, with the learned potential PET-MAD choosing the steps (100 atoms): 628 s on 16 vCPUs (AMD EPYC).", "rev-vdW-DF2 relaxation of a slab in our DFT code (96 atoms): 72 s on 16 vCPUs (Intel Xeon).", "rev-vdW-DF2 single point on a slab in our DFT code, with a search for lower electronic states, 3 runs (96 to 100 atoms): 50 to 1,309 s each on 16 vCPUs (AMD EPYC, Intel Xeon).", "r²SCAN+rVV10 single point on a slab in our DFT code, with a search for lower electronic states, 2 runs (96 to 100 atoms): 131 to 304 s each on 16 vCPUs (AMD EPYC, Intel Xeon).", "optB88-vdW single point on a slab in our DFT code, with a search for lower electronic states, 2 runs (96 to 100 atoms): 103 to 105 s each on 16 vCPUs (Intel Xeon).", "RPBE single point on a slab in our DFT code, with a search for lower electronic states, 2 runs (96 to 100 atoms): 47 to 61 s each on 16 vCPUs (AMD EPYC, Intel Xeon).", "searches for saddles and their ends with a learned potential, and not DFT (100 atoms): 21 s on one shared H100.", "rev-vdW-DF2 force constants of an adsorbate by finite differences in our DFT code (100 atoms): 562 s on 16 vCPUs (Intel Xeon)."]}